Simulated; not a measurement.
{"formula": "MnSe", "space_group": "P6_3mc", "property": "band gap and magnetic moments under pressure", "method": {"name": "r²SCAN, from cells of slightly less and more volume with the shape and atoms relaxed, at 0 K", "program": "dft", "known_error": "In our tests of r²SCAN on nine mostly stiff crystals without moments, the gap's dE/d ln V was on average 1.0 eV from the measured one and its dE/dP 7 meV per GPa, though a soft crystal's error per GPa can be many times that, and those tests say nothing of a magnet's slopes."}, "notes": ["The remaining notes are on the crystal's structure and ground state.", "r²SCAN can choose the wrong magnetic order, or give one to a crystal that really has none."], "caution": "The crystal's structure or ground state is in some doubt; see the notes after the results.", "values": {"gap_slope_with_pressure_meV_per_GPa": -37.3, "gap_slope_with_log_volume_eV": 1.94, "least_direct_gap_slope_with_log_volume_eV": 1.81, "log_moment_slope_with_log_volume": 0.2, "hydrostatic_bulk_modulus_GPa": 52.1}, "structure": {"cell": {"a": 4.133, "c": 6.767}, "sites": [["Mn", "2b", "1/3", "2/3", 0], ["Se", "2b", "1/3", "2/3", 0.3746]], "relaxed_in": "r²SCAN", "starting_structure": "a measured one from the Crystallography Open Database"}, "ground_state": {"method": "r²SCAN", "program": "dft", "energy_above_hull_meV_per_atom": 0, "band_gap_eV": 2.38, "magnetic_order": "antiferromagnetic"}, "notes_on_the_results": {"notes": ["With 2% less and more volume (steps of 0.02 in ln V), and the shape and atoms relaxed, in the same magnetic order, the pressure changes by +1.08 and −1.00 GPa, which is a bulk modulus of 52.1 GPa. Each 1% of volume changes a by 0.35% and c by 0.29%.", "The r²SCAN gap changes by −39 meV when squeezed and by +38 meV when stretched, so dE/d ln V is 1.94 eV and dE/dP is −37.3 meV per GPa.", "The least direct gap changes by −39 meV when squeezed and by +34 meV when stretched, so its dE/d ln V is 1.81 eV and its dE/dP is −34.7 meV per GPa.", "The integral of the spin density's size, which is 2.35 μB per atom, changes by −0.42% when squeezed and by +0.40% when stretched, so d ln m/d ln V is 0.20.", "The remaining notes are on the crystal's structure and ground state.", "In its magnetic order, a distortion strains the crystal by up to 0.5%, which is averaged out in the structure that is given.", "Without a U, the gap in r²SCAN of a compound with moments on an open d shell can be several times too narrow."]}, "run_times": {"this_property": ["r²SCAN relaxation in a fixed cell, 6 runs (8 atoms, 180 k-points, spin-polarised): from 9 s (1 step) to 19 s (3 steps) on 16 vCPUs (AMD EPYC), summing to 84 s.", "r²SCAN single point with band energies, 3 runs (8 atoms, 180 k-points, bands at 56 k-points, spin-polarised): 11 to 16 s each on 16 vCPUs (AMD EPYC), summing to 42 s.", "Together these used 34 vCPU-minutes."]}}